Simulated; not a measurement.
{"formula": "K3Tl3VBr8", "space_group": "R-3m", "property": "band gap", "method": {"name": "HSE06, without phonons or spin–orbit coupling, but for the values that name the coupling", "program": "dft", "known_error": "In our tests on 44 magnetic insulators of 3d metals, HSE06 missed the measured gap, mostly an edge of absorption, by 0.7 eV on average, and was usually too wide."}, "notes": ["The least direct gap is taken within one spin.", "Excitations within a partly filled d shell can absorb light far below this gap.", "That is with the moments along c, and is only an estimate, since a magnet's band edges may be other states in the two methods.", "Coordinates of k are in the reciprocal axes of the conventional cell.", "The remaining notes are on the crystal's structure and ground state.", "r²SCAN+U+rVV10 can choose the wrong magnetic order, or give one to a crystal that really has none."], "caution": "The crystal's structure or ground state is in some doubt; see the notes after the results.", "structure": {"cell": {"a": 9.116, "c": 22.756}, "sites": [["K", "9d", 0.5, 0, 0.5], ["Tl", "9e", 0.5, 0, 0], ["V", "3b", 0, 0, 0.5], ["Br", "6c", 0, 0, 0.2473], ["Br", "18h", 0.14, 0.86, 0.5684]], "relaxed_in": "r²SCAN+U+rVV10 (U = 1 eV on V)", "starting_structure": "a calculated one from the Alexandria database"}, "values": {"band_gap_eV": 3.53, "gap_type": "indirect", "valence_top_at": "zone-boundary point k = (0.5, 0, 0.5)", "conduction_bottom_at": "zone-boundary point k = (0, 0, 1.5)", "least_direct_gap_eV": 3.62, "least_direct_gap_at": "zone-boundary point k = (0.5, 0, 0.5)", "band_gap_with_spin_orbit_eV": 3.42, "sizes_of_the_largest_moments_within_atomic_spheres_μB": {"V": 2.63}}, "ground_state": {"method": "r²SCAN+U+rVV10", "program": "dft", "energy_above_hull_meV_per_atom": 45, "band_gap_eV": 2.71, "band_gap_with_spin_orbit_eV": 2.6, "magnetic_order": "ferromagnetic", "kind_of_order_is_decided_in_this_method": false}, "notes_on_the_results": {"notes": ["Both edges belong to the majority spin.", "The gap with spin–orbit coupling is HSE06's, less the 0.11 eV that the coupling takes from the gap in r²SCAN+U+rVV10 on this structure.", "The remaining notes are on the crystal's structure and ground state.", "The magnetic order is undecided, since the lowest states are too close to rank with confidence. The spins lie 9.1 Å or more apart and hardly couple, so they would be paramagnetic at all but the lowest temperatures.", "The gap depends on the order: in r²SCAN+U+rVV10 and on the same k-points, another state, with opposed spins and no net moment, has a gap that is 0.16 eV wider."]}, "run_times": {"this_property": ["HSE06 single point with band energies (15 atoms, 16 k-points, bands at 2 k-points, spin-polarised): 32 s on 16 vCPUs (Intel Xeon)."]}}